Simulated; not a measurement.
{"formula": "Cs2SrCaCl6", "space_group": "Fm-3m", "property": "band gap", "method": {"name": "HSE06, without phonons or spin–orbit coupling, but for the values that name the coupling", "program": "dft"}, "values": {"band_gap_eV": 6.61, "gap_type": "direct", "valence_top_at": "Γ", "conduction_bottom_at": "Γ", "least_direct_gap_eV": 6.61, "band_gap_with_spin_orbit_eV": 6.59}, "structure": {"cell": {"a": 10.984}, "sites": [["Cs", "8c", 0.25, 0.25, 0.25], ["Sr", "4a", 0, 0, 0], ["Ca", "4b", 0.5, 0.5, 0.5], ["Cl", "24e", 0.256, 0, 0]], "relaxed_in": "r²SCAN+rVV10", "starting_structure": "a calculated one from the Alexandria database"}, "ground_state": {"method": "r²SCAN+rVV10", "program": "dft", "energy_above_hull_meV_per_atom": 17, "band_gap_eV": 5.92, "magnetic_order": "none"}, "notes_on_the_results": {"notes": ["The gap with spin–orbit coupling is HSE06's, less the 0.02 eV that the coupling takes from the gap in r²SCAN on this structure."], "on_the_method": {"known_error": "In our tests on 19 halides to which it gave over 6 eV, HSE06 was 2 eV narrower than the measured gap on average."}}, "run_times": {"this_property": ["HSE06 single point with band energies (10 atoms, 16 k-points, bands at 2 k-points): 17 s on 16 vCPUs (Intel Xeon).", "r²SCAN single point, 2 runs (10 atoms): 6 s (5×5×5 k-mesh) and 7 s (3×3×3 k-mesh) on 4 vCPUs (Intel Xeon).", "r²SCAN single point with band energies, 2 runs (10 atoms, 3×3×3 k-mesh): 7 s (bands at 2 k-points) and 17 s (bands at 20 k-points) on 4 vCPUs (Intel Xeon).", "r²SCAN+SOC single point with band energies (10 atoms, 3×3×3 k-mesh, with a search for the band edges over many further k-points): 8 s on 16 vCPUs (Intel Xeon).", "Together these used 9.1 vCPU-minutes.", "Of these, the runs added for a study of the band edges with spin–orbit coupling (methods run: r²SCAN, r²SCAN+SOC) used 4.6 vCPU-minutes.", "A calculation may also rest on runs that weren't added for it."]}}